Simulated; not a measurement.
{"pair": "Co–Kr", "atomic_numbers": [27, 36], "series": ["Short-range repulsion between Co and another atom", "Short-range repulsion between Kr and another atom"], "about": "The energy of two neutral atoms as they're pushed together, over that of the separate atoms in the same method. It sets how an ion scatters and slows in plasma etching, sputtering and implantation. Each value is that of the lowest electronic state found with the nuclei at rest. A real collision can be too fast to stay in that state, and can eject electrons, and in a solid the neighbours change the last few eV.", "method": "All-electron calculations in PySCF, spin-unrestricted, with scalar relativity (spin-free X2C), Gaussian nuclei, density fitting and no spin–orbit coupling. The basis is Dyall's uncontracted all-electron triple-zeta one, to which we added even-tempered diffuse functions, and d and f functions in its gaps. It has no counterpoise correction. Of the functionals, r²SCAN is the main one, and only ωB97M-V has a term for dispersion.", "search": "At each distance r²SCAN searched the spins and the numbers of filled σ, π, δ and φ orbitals, in the like double-zeta basis, with real orbitals and the symmetry C2v. It moved one electron at a time, tried the neighbouring distances' configurations and orbitals, and tried opposite spins on the two atoms. The other methods ranked up to twelve of its configurations within 2 eV of its lowest, in that basis. Its own lowest few and each of theirs were then run in the triple-zeta basis, where each method gives its lowest. They all start from r²SCAN's orbitals, so they can miss a state that it puts higher or lacks, as where Hartree–Fock would part the two spins further, or slide into another of the same symmetry. No solution's stability was tested, so one may be a saddle point, and too high. For each free atom, up to eight within 2 eV were run in every method. A d-block atom was also run from every high-spin filling of its s and d orbitals, and of their hybrids. Under about 100 eV, Hartree–Fock then made a like search of its own for the pair, and gives the lower of its two results. MP2 and CCSD(T) weren't run on that search's states.", "correlated_methods": "CCSD(T) is unrestricted MP2 in the triple-zeta basis, plus the difference between CCSD(T) and MP2 in the double-zeta one, without its highest empty orbitals. For the pair it's the lowest over the configurations that are lowest in r²SCAN, ωB97M-V or MP2. A run with an amplitude over 0.6 has broken down, and isn't counted, for the pair or for an atom. CCSD(T) also needs the same Hartree–Fock determinant in both bases. So under 100 eV it isn't given where a jump in the difference between their MP2 correlation energies suggests otherwise, as at about 0.2% of points. MP2 and CCSD(T) correlate the outer 35 of the 63 electrons, and are given only at distances where a gap still lies between those and the rest. In MP2 tests of four heavy pairs that freeze shallow shells, that raised the repulsion by up to 4% at 20 to 110 eV, and by up to 16% at a few eV.", "formulas": "ZBL, Kr–C and Molière aren't calculations of this pair. They're the general screened Coulomb formulas that simulators of sputtering and implantation use, with the last two on Firsov's screening length, as in SDTrimSP's manual (Mutzke et al., report IPP 2019-02).", "numerical_checks": "A sample of 89 pairs was searched again, about twice as widely. Atoms with open d shells are the hardest to search, and there is one such atom in 39 of those pairs, and two in 14. Of the sample's 1845 distances, the second search was over 0.05 eV lower at 5 (at worst by 0.08 eV, for Mg–La at 2.2 Å, or 4% of its energy of 2.11 eV), and the first at 4 (at worst by 0.12 eV, for Br–Zr at 2 Å, or 7.1% of its energy of -1.67 eV). At 24 test geometries of 12 pairs, a much finer grid, exact integrals on the same density, and dropping fewer nearly dependent functions each moved r²SCAN's repulsion by at most 0.004 eV, and at most 0.7%.", "lab_check": "This sort of pair hasn't been checked against measurements, which we have only for pairs of noble gases. Pairs of noble gases missed our check against 26 curves of 14 pairs, which were fitted to the scattering of fast beams between 1954 and 1974, and mostly come from one review (Leonas, Sov. Phys. Usp. 15, 266 (1973)). At the middles of those curves, from 0.4 to 78 eV, r²SCAN's closest approach is off by a mean 5.4% (the mark was 5%, the signed mean is +3.7% and the worst 13%), CCSD(T)'s by 5.4% and the ZBL formula's by 9.7%. In its changes between pairs, of a mean 0.61 Å, r²SCAN is off by 21% (the mark was a third), with the right sign in 219 of the 222 over 0.1 Å.", "doubts": ["CCSD(T) puts the free Co atom's configuration that is lowest in r²SCAN 0.6 eV over another. So the two methods' curves end in unlike atoms, and r²SCAN's last few eV are less sure, as are the formulas' errors against them.", "Some of these results are doubtful; see the notes after them."], "free_atoms_in_r²SCAN": {"Co": {"spin": 3, "highest_filled_level_eV": -4.22}, "Kr": {"spin": 0, "highest_filled_level_eV": -9.65}}, "energies_eV": [{"distance_Å": 0.25, "r²SCAN": 9968.0, "LDA": 9945.8, "PBE0": 9962.4, "ωB97M-V": 9967.9, "Hartree–Fock": 9974.8, "ZBL": 10161.3, "Kr–C": 10043.4, "Molière": 10043.5}, {"distance_Å": 0.3, "r²SCAN": 6596.2, "LDA": 6578.2, "PBE0": 6592.4, "ωB97M-V": 6597.1, "Hartree–Fock": 6604.4, "ZBL": 6588.6, "Kr–C": 6560.9, "Molière": 6791.9}, {"distance_Å": 0.35, "r²SCAN": 4380.8, "LDA": 4366.9, "PBE0": 4377.4, "ωB97M-V": 4381.3, "Hartree–Fock": 4385.2, "MP2": 4383.4, "CCSD(T)": 4382.9, "ZBL": 4459.2, "Kr–C": 4463.1, "Molière": 4806.9}, {"distance_Å": 0.4, "r²SCAN": 3000.5, "LDA": 2989.8, "PBE0": 2998.4, "ωB97M-V": 3001.7, "Hartree–Fock": 3002.6, "MP2": 3001.9, "CCSD(T)": 3001.7, "ZBL": 3120.8, "Kr–C": 3131.3, "Molière": 3512.8}, {"distance_Å": 0.45, "r²SCAN": 2139.6, "LDA": 2131.1, "PBE0": 2138.3, "ωB97M-V": 2141.3, "Hartree–Fock": 2142.6, "MP2": 2140.9, "CCSD(T)": 2141.1, "ZBL": 2243.7, "Kr–C": 2252.1, "Molière": 2627.2}, {"distance_Å": 0.5, "r²SCAN": 1570.6, "LDA": 1561.8, "PBE0": 1570.1, "ωB97M-V": 1572.3, "Hartree–Fock": 1578.9, "MP2": 1570.6, "CCSD(T)": 1572.5, "ZBL": 1649.1, "Kr–C": 1653.3, "Molière": 1998.8}, {"distance_Å": 0.6, "r²SCAN": 878.5, "LDA": 871.6, "PBE0": 877.8, "ωB97M-V": 879.7, "Hartree–Fock": 884.0, "MP2": 878.3, "CCSD(T)": 879.4, "ZBL": 938.2, "Kr–C": 936.5, "Molière": 1199.5}, {"distance_Å": 0.7, "r²SCAN": 514.8, "LDA": 509.9, "PBE0": 514.7, "ωB97M-V": 515.9, "Hartree–Fock": 519.6, "MP2": 514.7, "CCSD(T)": 515.6, "ZBL": 562.4, "Kr–C": 558.6, "Molière": 744.0}, {"distance_Å": 0.8, "r²SCAN": 299.5, "LDA": 295.2, "PBE0": 299.8, "ωB97M-V": 300.9, "Hartree–Fock": 305.6, "MP2": 298.7, "CCSD(T)": 300.1, "ZBL": 350.4, "Kr–C": 346.4, "Molière": 471.9}, {"distance_Å": 0.9, "r²SCAN": 175.9, "LDA": 172.1, "PBE0": 176.3, "ωB97M-V": 177.2, "Hartree–Fock": 182.6, "MP2": 174.0, "CCSD(T)": 176.6, "ZBL": 225.0, "Kr–C": 221.3, "Molière": 304.3}, {"distance_Å": 1.0, "r²SCAN": 108.0, "LDA": 104.5, "PBE0": 108.4, "ωB97M-V": 109.1, "Hartree–Fock": 114.8, "MP2": 105.8, "CCSD(T)": 108.5, "ZBL": 148.1, "Kr–C": 144.5, "Molière": 198.8}, {"distance_Å": 1.1, "r²SCAN": 67.99, "LDA": 64.87, "PBE0": 68.49, "ωB97M-V": 69.19, "Hartree–Fock": 74.79, "MP2": 66.49, "CCSD(T)": 68.78, "ZBL": 99.51, "Kr–C": 96.06, "Molière": 131.1}, {"distance_Å": 1.2, "r²SCAN": 43.61, "LDA": 40.72, "PBE0": 44.12, "ωB97M-V": 44.71, "Hartree–Fock": 50.0, "MP2": 42.05, "CCSD(T)": 44.41, "ZBL": 68.12, "Kr–C": 64.7, "Molière": 87.25}, {"distance_Å": 1.3, "r²SCAN": 28.3, "LDA": 25.63, "PBE0": 28.68, "ωB97M-V": 29.14, "Hartree–Fock": 34.42, "MP2": 26.63, "CCSD(T)": 29.0, "ZBL": 47.42, "Kr–C": 44.03, "Molière": 58.46}, {"distance_Å": 1.4, "r²SCAN": 18.18, "LDA": 15.96, "PBE0": 18.58, "ωB97M-V": 18.96, "Hartree–Fock": 24.34, "MP2": 16.54, "CCSD(T)": 18.88, "ZBL": 33.51, "Kr–C": 30.22, "Molière": 39.4}, {"distance_Å": 1.5, "r²SCAN": 11.65, "LDA": 9.593, "PBE0": 12.08, "ωB97M-V": 12.38, "Hartree–Fock": 17.16, "MP2": 11.21, "CCSD(T)": 12.56, "ZBL": 24.02, "Kr–C": 20.88, "Molière": 26.69}, {"distance_Å": 1.6, "r²SCAN": 7.479, "LDA": 5.575, "PBE0": 7.911, "ωB97M-V": 8.14, "Hartree–Fock": 12.26, "MP2": 6.135, "CCSD(T)": 8.117, "ZBL": 17.44, "Kr–C": 14.51, "Molière": 18.16}, {"distance_Å": 1.8, "r²SCAN": 3.16, "LDA": 1.617, "PBE0": 3.586, "ωB97M-V": 3.733, "Hartree–Fock": 6.799, "MP2": 3.35, "CCSD(T)": 3.9, "ZBL": 9.519, "Kr–C": 7.102, "Molière": 8.503}, {"distance_Å": 2.0, "r²SCAN": 1.346, "LDA": 0.341, "PBE0": 1.754, "ωB97M-V": 1.898, "Hartree–Fock": 3.975, "MP2": 1.322, "CCSD(T)": 2.007, "ZBL": 5.403, "Kr–C": 3.524, "Molière": 4.032}, {"distance_Å": 2.2, "r²SCAN": 0.494, "LDA": 0.079, "PBE0": 0.876, "ωB97M-V": 1.085, "Hartree–Fock": 2.42, "MP2": 0.581, "CCSD(T)": 1.151, "ZBL": 3.165, "Kr–C": 1.768, "Molière": 1.931}, {"distance_Å": 2.4, "r²SCAN": 0.161, "LDA": -0.148, "PBE0": 0.516, "ωB97M-V": 0.71, "Hartree–Fock": 1.553, "MP2": 0.249, "CCSD(T)": 0.778, "ZBL": 1.901, "Kr–C": 0.895, "Molière": 0.932}, {"distance_Å": 2.6, "r²SCAN": 0.035, "LDA": -0.199, "PBE0": 0.358, "ωB97M-V": 0.547, "Hartree–Fock": 1.029, "MP2": 0.123, "CCSD(T)": 0.626, "ZBL": 1.164, "Kr–C": 0.456, "Molière": 0.453}, {"distance_Å": 2.8, "r²SCAN": -0.011, "LDA": -0.19, "PBE0": 0.287, "ωB97M-V": 0.351, "Hartree–Fock": 0.689, "MP2": 0.063, "CCSD(T)": 0.405, "ZBL": 0.724, "Kr–C": 0.234, "Molière": 0.222}], "closest_approach": {"about": "The turning point of a head-on collision with that energy in the centre-of-mass frame, by interpolating each method's energies.", "values": [{"energy_eV": 1, "distance_Å": {"r²SCAN": 2.062, "LDA": 1.866, "PBE0": 2.158, "ωB97M-V": 2.234, "Hartree–Fock": 2.614, "MP2": 2.066, "CCSD(T)": 2.262, "ZBL": 2.663, "Kr–C": 2.367, "Molière": 2.381}, "formulas'_errors_in_%_of_r²SCAN's_distance": {"ZBL": 29.1, "Kr–C": 14.8, "Molière": 15.4}, "of_the_methods_but_Hartree–Fock": {"spread_in_%_of_r²SCAN's_distance": 19.2, "against_ZBL": "all stop the atoms closer together"}}, {"energy_eV": 3, "distance_Å": {"r²SCAN": 1.812, "LDA": 1.703, "PBE0": 1.848, "ωB97M-V": 1.861, "Hartree–Fock": 2.111, "MP2": 1.828, "CCSD(T)": 1.876, "ZBL": 2.221, "Kr–C": 2.046, "Molière": 2.08}, "formulas'_errors_in_%_of_r²SCAN's_distance": {"ZBL": 22.5, "Kr–C": 12.9, "Molière": 14.8}, "of_the_methods_but_Hartree–Fock": {"spread_in_%_of_r²SCAN's_distance": 9.5, "against_ZBL": "all stop the atoms closer together"}}, {"energy_eV": 10, "distance_Å": {"r²SCAN": 1.534, "LDA": 1.492, "PBE0": 1.544, "ωB97M-V": 1.55, "Hartree–Fock": 1.666, "MP2": 1.521, "CCSD(T)": 1.552, "ZBL": 1.783, "Kr–C": 1.704, "Molière": 1.757}, "formulas'_errors_in_%_of_r²SCAN's_distance": {"ZBL": 16.2, "Kr–C": 11.0, "Molière": 14.5}, "of_the_methods_but_Hartree–Fock": {"spread_in_%_of_r²SCAN's_distance": 3.9, "against_ZBL": "all stop the atoms closer together"}}, {"energy_eV": 30, "distance_Å": {"r²SCAN": 1.287, "LDA": 1.266, "PBE0": 1.29, "ωB97M-V": 1.293, "Hartree–Fock": 1.339, "MP2": 1.274, "CCSD(T)": 1.292, "ZBL": 1.433, "Kr–C": 1.402, "Molière": 1.47}, "formulas'_errors_in_%_of_r²SCAN's_distance": {"ZBL": 11.4, "Kr–C": 9.0, "Molière": 14.2}, "of_the_methods_but_Hartree–Fock": {"spread_in_%_of_r²SCAN's_distance": 2.1, "against_ZBL": "all stop the atoms closer together"}}, {"energy_eV": 100, "distance_Å": {"r²SCAN": 1.016, "LDA": 1.009, "PBE0": 1.017, "ωB97M-V": 1.019, "Hartree–Fock": 1.031, "MP2": 1.012, "CCSD(T)": 1.018, "ZBL": 1.099, "Kr–C": 1.09, "Molière": 1.166}, "formulas'_errors_in_%_of_r²SCAN's_distance": {"ZBL": 8.1, "Kr–C": 7.3, "Molière": 14.8}, "of_the_methods_but_Hartree–Fock": {"spread_in_%_of_r²SCAN's_distance": 1.0, "against_ZBL": "all stop the atoms closer together"}}, {"energy_eV": 300, "distance_Å": {"r²SCAN": 0.8, "LDA": 0.797, "PBE0": 0.8, "ωB97M-V": 0.801, "Hartree–Fock": 0.804, "MP2": 0.799, "CCSD(T)": 0.8, "ZBL": 0.834, "Kr–C": 0.831, "Molière": 0.903}, "formulas'_errors_in_%_of_r²SCAN's_distance": {"ZBL": 4.3, "Kr–C": 4.0, "Molière": 13.0}, "of_the_methods_but_Hartree–Fock": {"spread_in_%_of_r²SCAN's_distance": 0.4, "against_ZBL": "all stop the atoms closer together"}}, {"energy_eV": 1000, "distance_Å": {"r²SCAN": 0.577, "LDA": 0.576, "PBE0": 0.577, "ωB97M-V": 0.577, "Hartree–Fock": 0.578, "MP2": 0.577, "CCSD(T)": 0.577, "ZBL": 0.588, "Kr–C": 0.588, "Molière": 0.637}, "formulas'_errors_in_%_of_r²SCAN's_distance": {"ZBL": 2.0, "Kr–C": 1.9, "Molière": 10.5}, "of_the_methods_but_Hartree–Fock": {"spread_in_%_of_r²SCAN's_distance": 0.3, "against_ZBL": "all stop the atoms closer together"}}, {"energy_eV": 3000, "distance_Å": {"r²SCAN": 0.4, "LDA": 0.3995, "PBE0": 0.3999, "ωB97M-V": 0.4001, "Hartree–Fock": 0.4001, "MP2": 0.4001, "CCSD(T)": 0.4001, "ZBL": 0.4058, "Kr–C": 0.4063, "Molière": 0.4267}, "formulas'_errors_in_%_of_r²SCAN's_distance": {"ZBL": 1.4, "Kr–C": 1.6, "Molière": 6.7}, "of_the_methods_but_Hartree–Fock": {"spread_in_%_of_r²SCAN's_distance": 0.1, "against_ZBL": "all stop the atoms closer together"}}]}, "momentum_transfer_cross_section": {"about": "The classical scattering integral of 1 − cos θ over the impact area, at that energy in the centre-of-mass frame, by our own quadrature. A calculated curve counts only where it's positive, so the pair's attraction is left out. The nuclear stopping is the energy that the moving atom loses to one at rest, integrated over the impact area, and so is that area times half its loss in a head-on collision. It's for the elements' mean masses, and leaves out electronic stopping.", "values": [{"energy_eV": 100, "area_Å²": {"r²SCAN": 3.75, "LDA": 3.7, "PBE0": 3.76, "ωB97M-V": 3.77, "MP2": 3.71, "CCSD(T)": 3.76, "ZBL": 4.46, "Kr–C": 4.37, "Molière": 4.93}, "formulas'_errors_in_%_of_r²SCAN's_area": {"ZBL": 18.8, "Kr–C": 16.4, "Molière": 31.3}, "nuclear_stopping": {"Co on Kr": {"energy_in_the_laboratory_eV": 170, "eV_Å²": {"r²SCAN": 310.0, "ZBL": 368.0}}, "Kr on Co": {"energy_in_the_laboratory_eV": 242, "eV_Å²": {"r²SCAN": 441.0, "ZBL": 523.0}}}}, {"energy_eV": 300, "area_Å²": {"r²SCAN": 2.36, "LDA": 2.34, "PBE0": 2.36, "ωB97M-V": 2.36, "MP2": 2.35, "CCSD(T)": 2.36, "ZBL": 2.64, "Kr–C": 2.63, "Molière": 3.07}, "formulas'_errors_in_%_of_r²SCAN's_area": {"ZBL": 12.2, "Kr–C": 11.4, "Molière": 30.2}, "nuclear_stopping": {"Co on Kr": {"energy_in_the_laboratory_eV": 511, "eV_Å²": {"r²SCAN": 584.0, "ZBL": 655.0}}, "Kr on Co": {"energy_in_the_laboratory_eV": 727, "eV_Å²": {"r²SCAN": 830.0, "ZBL": 931.0}}}}, {"energy_eV": 1000, "area_Å²": {"r²SCAN": 1.31, "LDA": 1.3, "PBE0": 1.31, "ωB97M-V": 1.31, "MP2": 1.31, "CCSD(T)": 1.31, "ZBL": 1.37, "Kr–C": 1.37, "Molière": 1.62}, "formulas'_errors_in_%_of_r²SCAN's_area": {"ZBL": 4.8, "Kr–C": 4.6, "Molière": 24.1}, "nuclear_stopping": {"Co on Kr": {"energy_in_the_laboratory_eV": 1703, "eV_Å²": {"r²SCAN": 1080.0, "ZBL": 1130.0}}, "Kr on Co": {"energy_in_the_laboratory_eV": 2422, "eV_Å²": {"r²SCAN": 1530.0, "ZBL": 1610.0}}}}, {"energy_eV": 3000, "area_Å²": {"r²SCAN": 0.663, "LDA": 0.661, "PBE0": 0.663, "ωB97M-V": 0.663, "MP2": 0.663, "CCSD(T)": 0.663, "ZBL": 0.683, "Kr–C": 0.685, "Molière": 0.784}, "formulas'_errors_in_%_of_r²SCAN's_area": {"ZBL": 3.0, "Kr–C": 3.3, "Molière": 18.2}, "nuclear_stopping": {"Co on Kr": {"energy_in_the_laboratory_eV": 5110, "eV_Å²": {"r²SCAN": 1640.0, "ZBL": 1690.0}}, "Kr on Co": {"energy_in_the_laboratory_eV": 7266, "eV_Å²": {"r²SCAN": 2340.0, "ZBL": 2410.0}}}}]}, "electronic_states": {"about": "In r²SCAN. The screening is the energy as a share of the bare nuclei's repulsion. The spin is the excess of electrons with one spin over those with the other, or 2S. Where S² is well over S(S + 1), the determinant mixes several spin states, and its spin needn't be the true ground state's. Other methods' spins are given where their lowest configuration's differs. A dipole is positive if the second atom's end is. The next configuration's energy is over the lowest's, and is given only where one that was run lies within 1 eV. It has to differ in its numbers of σ, π, δ or φ electrons, or of doubly filled orbitals.", "values": [{"distance_Å": 0.25, "screening": 0.178, "electrons": "26 σ, 25 π, 12 δ", "spin": 1, "S²": 0.75, "highest_filled_level_eV": -2.32, "dipole_D": 3.13, "starts_tried": 7}, {"distance_Å": 0.3, "screening": 0.141, "electrons": "26 σ, 25 π, 12 δ", "spin": 1, "S²": 0.75, "highest_filled_level_eV": -3.03, "dipole_D": 2.99, "starts_tried": 10}, {"distance_Å": 0.35, "screening": 0.11, "electrons": "28 σ, 24 π, 11 δ", "spin": 1, "S²": 0.75, "highest_filled_level_eV": -4.73, "dipole_D": 1.43, "starts_tried": 16}, {"distance_Å": 0.4, "screening": 0.0858, "electrons": "27 σ, 26 π, 10 δ", "spin": 5, "S²": 8.75, "highest_filled_level_eV": -4.31, "dipole_D": 3.8, "spin_in_other_methods": {"LDA": 1, "ωB97M-V": 1, "CCSD(T)": 1}, "next_configuration_eV": 0.24, "starts_tried": 20}, {"distance_Å": 0.45, "screening": 0.0688, "electrons": "27 σ, 26 π, 10 δ", "spin": 5, "S²": 8.75, "highest_filled_level_eV": -4.75, "dipole_D": 3.33, "starts_tried": 22}, {"distance_Å": 0.5, "screening": 0.0561, "electrons": "27 σ, 28 π, 8 δ", "spin": 1, "S²": 0.76, "highest_filled_level_eV": -3.79, "dipole_D": 2.36, "next_configuration_eV": 0.57, "starts_tried": 15}, {"distance_Å": 0.6, "screening": 0.0377, "electrons": "27 σ, 28 π, 8 δ", "spin": 1, "S²": 0.75, "highest_filled_level_eV": -2.45, "dipole_D": -1.18, "starts_tried": 9}, {"distance_Å": 0.7, "screening": 0.0257, "electrons": "27 σ, 28 π, 8 δ", "spin": 1, "S²": 0.76, "highest_filled_level_eV": -2.32, "dipole_D": -0.82, "starts_tried": 8}, {"distance_Å": 0.8, "screening": 0.0171, "electrons": "27 σ, 28 π, 8 δ", "spin": 1, "S²": 0.76, "highest_filled_level_eV": -3.97, "dipole_D": 1.89, "starts_tried": 6}, {"distance_Å": 0.9, "screening": 0.0113, "electrons": "27 σ, 28 π, 8 δ", "spin": 1, "S²": 0.75, "highest_filled_level_eV": -5.03, "dipole_D": 0.63, "starts_tried": 6}, {"distance_Å": 1.0, "screening": 0.00771, "electrons": "27 σ, 28 π, 8 δ", "spin": 1, "S²": 0.75, "highest_filled_level_eV": -5.74, "dipole_D": -0.32, "next_configuration_eV": 0.4, "starts_tried": 8}, {"distance_Å": 1.1, "screening": 0.00534, "electrons": "28 σ, 27 π, 8 δ", "spin": 1, "S²": 0.75, "highest_filled_level_eV": -5.28, "dipole_D": -0.81, "starts_tried": 8}, {"distance_Å": 1.2, "screening": 0.00374, "electrons": "28 σ, 27 π, 8 δ", "spin": 1, "S²": 0.75, "highest_filled_level_eV": -4.82, "dipole_D": -1.06, "next_configuration_eV": 0.46, "starts_tried": 13}, {"distance_Å": 1.3, "screening": 0.00263, "electrons": "28 σ, 28 π, 7 δ", "spin": 1, "S²": 0.75, "highest_filled_level_eV": -5.0, "dipole_D": -1.39, "next_configuration_eV": 0.02, "starts_tried": 16}, {"distance_Å": 1.4, "screening": 0.00182, "electrons": "28 σ, 28 π, 7 δ", "spin": 1, "S²": 0.76, "highest_filled_level_eV": -4.62, "dipole_D": -1.2, "next_configuration_eV": 0.33, "starts_tried": 18}, {"distance_Å": 1.5, "screening": 0.00125, "electrons": "28 σ, 28 π, 7 δ", "spin": 1, "S²": 0.76, "highest_filled_level_eV": -4.32, "dipole_D": -0.87, "spin_in_other_methods": {"Hartree–Fock": 3}, "next_configuration_eV": 0.51, "starts_tried": 15}, {"distance_Å": 1.6, "screening": 0.000855, "electrons": "28 σ, 28 π, 7 δ", "spin": 1, "S²": 0.79, "highest_filled_level_eV": -4.11, "dipole_D": -0.44, "spin_in_other_methods": {"Hartree–Fock": 3}, "next_configuration_eV": 0.58, "starts_tried": 14}, {"distance_Å": 1.8, "screening": 0.000406, "electrons": "28 σ, 28 π, 7 δ", "spin": 1, "S²": 1.09, "highest_filled_level_eV": -4.04, "dipole_D": 0.96, "spin_in_other_methods": {"Hartree–Fock": 3, "MP2": 3}, "next_configuration_eV": 0.29, "starts_tried": 18}, {"distance_Å": 2.0, "screening": 0.000192, "electrons": "29 σ, 27 π, 7 δ", "spin": 3, "S²": 3.76, "highest_filled_level_eV": -3.83, "dipole_D": 3.24, "spin_in_other_methods": {"LDA": 1, "ωB97M-V": 1}, "next_configuration_eV": 0.07, "starts_tried": 19}, {"distance_Å": 2.2, "screening": 7.76e-05, "electrons": "29 σ, 27 π, 7 δ", "spin": 3, "S²": 3.76, "highest_filled_level_eV": -4.06, "dipole_D": 2.98, "next_configuration_eV": 0.08, "starts_tried": 24}, {"distance_Å": 2.4, "screening": 2.76e-05, "electrons": "29 σ, 27 π, 7 δ", "spin": 3, "S²": 3.76, "highest_filled_level_eV": -4.0, "dipole_D": 2.61, "next_configuration_eV": 0.06, "starts_tried": 25}, {"distance_Å": 2.6, "screening": 6.46e-06, "electrons": "29 σ, 27 π, 7 δ", "spin": 3, "S²": 3.76, "highest_filled_level_eV": -3.94, "dipole_D": 2.17, "next_configuration_eV": 0.05, "starts_tried": 25}, {"distance_Å": 2.8, "screening": -2.25e-06, "electrons": "29 σ, 27 π, 7 δ", "spin": 3, "S²": 3.76, "highest_filled_level_eV": -3.95, "dipole_D": 1.73, "next_configuration_eV": 0.05, "starts_tried": 25}]}, "convergence_with_the_basis": [{"distance_Å": 0.4, "r²SCAN_eV": {"double_zeta": 3038.5, "triple_zeta": 3000.5, "quadruple_zeta": 2998.5}, "triple_over_quadruple_in_%": 0.1}, {"distance_Å": 0.8, "r²SCAN_eV": {"double_zeta": 302.0, "triple_zeta": 299.5, "quadruple_zeta": 299.2}, "triple_over_quadruple_in_%": 0.1}, {"distance_Å": 1.3, "r²SCAN_eV": {"double_zeta": 28.6, "triple_zeta": 28.3, "quadruple_zeta": 28.2}, "triple_over_quadruple_in_%": 0.3}, {"distance_Å": 1.8, "r²SCAN_eV": {"double_zeta": 3.189, "triple_zeta": 3.16, "quadruple_zeta": 3.151}, "triple_over_quadruple_in_%": 0.3}], "against_VASP": {"about": "How close VASP's PAW files can come. These are other runs than those above: r²SCAN without spin and with Fermi smearing of 0.3 eV, for the pair and its atoms, so that both codes treat spin and occupations alike. The values are free energies. VASP had its PBE-made files, a cubic box of 11 Å and the stated cutoff. Its error is against PySCF with all electrons, and includes those of its frozen cores, its overlapping spheres, its cutoff and its box, and that of PySCF's basis. The box's reached 3.5% in tests with Cs, at 3 eV. VASP's error is given as a percentage only where the all-electron repulsion is over 3 eV. A null is a run that didn't converge or finish, as VASP's may not where its spheres overlap far.", "values": [{"distance_Å": 0.9, "all_electrons_eV": 174.3, "VASP_eV": {"Co and Kr at 400 eV": 154.3, "Co_pv and Kr at 400 eV": 198.3, "Co_sv_GW and Kr_GW at 900 eV": 120.9}, "error_in_%": {"Co and Kr at 400 eV": -11.5, "Co_pv and Kr at 400 eV": 13.8, "Co_sv_GW and Kr_GW at 900 eV": -30.6}}, {"distance_Å": 1.0, "all_electrons_eV": 106.2, "VASP_eV": {"Co and Kr at 400 eV": 107.1, "Co_pv and Kr at 400 eV": 130.3, "Co_sv_GW and Kr_GW at 900 eV": 74.93}, "error_in_%": {"Co and Kr at 400 eV": 0.9, "Co_pv and Kr at 400 eV": 22.7, "Co_sv_GW and Kr_GW at 900 eV": -29.4}}, {"distance_Å": 1.1, "all_electrons_eV": 66.14, "VASP_eV": {"Co and Kr at 400 eV": 72.76, "Co_pv and Kr at 400 eV": 84.46, "Co_sv_GW and Kr_GW at 900 eV": 50.15}, "error_in_%": {"Co and Kr at 400 eV": 10.0, "Co_pv and Kr at 400 eV": 27.7, "Co_sv_GW and Kr_GW at 900 eV": -24.2}}, {"distance_Å": 1.2, "all_electrons_eV": 41.76, "VASP_eV": {"Co and Kr at 400 eV": 47.79, "Co_pv and Kr at 400 eV": 53.6, "Co_sv_GW and Kr_GW at 900 eV": 35.11}, "error_in_%": {"Co and Kr at 400 eV": 14.4, "Co_pv and Kr at 400 eV": 28.3, "Co_sv_GW and Kr_GW at 900 eV": -15.9}}, {"distance_Å": 1.3, "all_electrons_eV": 26.43, "VASP_eV": {"Co and Kr at 400 eV": 30.45, "Co_pv and Kr at 400 eV": 33.16, "Co_sv_GW and Kr_GW at 900 eV": 24.66}, "error_in_%": {"Co and Kr at 400 eV": 15.2, "Co_pv and Kr at 400 eV": 25.5, "Co_sv_GW and Kr_GW at 900 eV": -6.7}}, {"distance_Å": 1.4, "all_electrons_eV": 16.57, "VASP_eV": {"Co and Kr at 400 eV": 18.9, "Co_pv and Kr at 400 eV": 19.97, "Co_sv_GW and Kr_GW at 900 eV": 16.72}, "error_in_%": {"Co and Kr at 400 eV": 14.1, "Co_pv and Kr at 400 eV": 20.5, "Co_sv_GW and Kr_GW at 900 eV": 0.9}}, {"distance_Å": 1.5, "all_electrons_eV": 10.21, "VASP_eV": {"Co and Kr at 400 eV": 11.47, "Co_pv and Kr at 400 eV": 11.78, "Co_sv_GW and Kr_GW at 900 eV": 10.75}, "error_in_%": {"Co and Kr at 400 eV": 12.3, "Co_pv and Kr at 400 eV": 15.4, "Co_sv_GW and Kr_GW at 900 eV": 5.3}}, {"distance_Å": 1.6, "all_electrons_eV": 6.135, "VASP_eV": {"Co and Kr at 400 eV": 6.804, "Co_pv and Kr at 400 eV": 6.852, "Co_sv_GW and Kr_GW at 900 eV": 6.524}, "error_in_%": {"Co and Kr at 400 eV": 10.9, "Co_pv and Kr at 400 eV": 11.7, "Co_sv_GW and Kr_GW at 900 eV": 6.3}}, {"distance_Å": 1.8, "all_electrons_eV": 2.003, "VASP_eV": {"Co and Kr at 400 eV": 2.206, "Co_pv and Kr at 400 eV": 2.201, "Co_sv_GW and Kr_GW at 900 eV": 2.069}}, {"distance_Å": 2.0, "all_electrons_eV": 0.525, "VASP_eV": {"Co and Kr at 400 eV": 0.591, "Co_pv and Kr at 400 eV": 0.591, "Co_sv_GW and Kr_GW at 900 eV": 0.527}}, {"distance_Å": 2.2, "all_electrons_eV": 0.077, "VASP_eV": {"Co and Kr at 400 eV": 0.101, "Co_pv and Kr at 400 eV": 0.098, "Co_sv_GW and Kr_GW at 900 eV": 0.069}}]}, "notes_on_the_results": {"doubts": ["At 1.5, 1.8, 2.2 Å a coupled-cluster amplitude is over 0.25, so one determinant describes the pair poorly, and MP2 and CCSD(T) are less sure there.", "At 1.4, 1.6 Å MP2 is over 1.5 eV and over 10% from CCSD(T), so its second order isn't enough there."]}, "run_times": ["a free atom's levels in PySCF, in r²SCAN and then Hartree–Fock, to choose its frozen core, 2 runs (1 atoms): 3 to 7 s each on 16 vCPUs (AMD EPYC, Intel Xeon).", "all-electron runs of a free atom in PySCF: a search of its configurations in r²SCAN, and then LDA, PBE0, ωB97M-V, Hartree–Fock, MP2 and CCSD(T), 2 runs (1 atoms): 10 to 148 s each on 16 vCPUs (AMD EPYC).", "all-electron runs of the pair at each distance in PySCF: a search of its configurations in r²SCAN, and then LDA, PBE0, ωB97M-V, Hartree–Fock, MP2 and CCSD(T) (2 atoms): 4,126 s on 32 vCPUs (AMD EPYC).", "a search of the pair's configurations, in all-electron Hartree–Fock in PySCF (2 atoms): 1,722 s on 16 vCPUs (AMD EPYC).", "all-electron runs of a free atom in PySCF, from each high-spin filling of its s and d orbitals: r²SCAN, LDA, PBE0, ωB97M-V, Hartree–Fock, MP2 and CCSD(T) (1 atoms): 153 s on 16 vCPUs (Intel Xeon).", "all-electron r²SCAN single points without spin in PySCF, of the pair and its atoms (2 atoms): 173 s on 16 vCPUs (AMD EPYC)."]}